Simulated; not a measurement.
{"what": "the O 1s and Hf 4f XPS lines at a defect", "defect": "a dangling bond on O, backed by two Hf", "place": "1.2 Å into the amorphous HfO₂ from interface 1, monolayer WS₂ under amorphous HfO₂", "stack": "amorphous HfO₂ on monolayer WS₂", "series": ["XPS lines: the dangling bonds of one stack, in a stack of amorphous HfO₂ on monolayer WS₂", "XPS lines: the dangling bond left at site 192 in a stack of amorphous HfO₂ on monolayer MoS₂, and in stacks of the same bonding, by the sheet's metal"], "model": "The clean cell has 198 atoms and is 12.7 × 11.0 Å in the plane. It repeats 6 Å of monolayer WS₂ and 13 Å of amorphous HfO₂, with no vacuum. The periodic stack alternates unstrained monolayer WS₂ with amorphous HfO₂, whose outermost O atoms are 11 Å apart, across van der Waals gaps. One S atom has a weak bond of 2.9 Å to an exposed Hf. The oxide's faces have 2.9 hydroxyl groups per nm². The oxide was melted and quenched alone, between flat walls, on the learned potential NEP89, and then annealed on the learned potential PET-MAD, while a restraint kept the film from polarising along the normal. This one was chosen from 8 that r²SCAN+rVV10 relaxed, by their energies, gaps, built-in fields and odd coordinations. It was made with Mo, of which W then replaced all. r²SCAN+rVV10 aged it by keeping whichever of 294 local disturbances lowered it without ordering the glass further, and relaxed its atoms and its period. It is one model of many possible local structures.", "method": "XPS binding energies by ΔSCF in VASP 6.6.1, with plane waves to 420 eV and PAW potentials, in the screened hybrid HSE06, the meta-GGA r²SCAN and the GGA PBEsol, each self-consistent. A binding energy is the total energy with one core electron taken from one atom, less the ground state's, with the atoms held. The valence electrons relax about the hole. The hole is spherical and has no spin, and the other core electrons are frozen, so there are no multiplets, spin–orbit splittings, satellites or widths. The structures were relaxed beforehand in our DFT code's HSE06 with D3(BJ). The runs have the one k-point (¼, ¼, ¼). The electron leaves the cell, and the hole's periodic images are removed by this study's own solution of Komsa and Pasquarello's model, with the layers' calculated optical permittivities. That leaves a lone hole at its nearest interface, with the thick layer on each side going on for ever, and with any layer of under 8.5 Å between them as it is. No layer has free carriers. That model has 0.9 Å of vacuum on each side of the monolayer, which best fitted the calculated potential about holes in such stacks. The defect has the lowest form that a search found near its site, from starts that were built by rule or proposed by learned potentials. It's named as it was built, and its bonds show what it became. Only a few of the added and near atoms have a hole. Most near ones were picked for a bond to an added atom or for the largest change of their potential in our DFT code, so they aren't typical. Each charge has the spin that a search for lower electronic states found in our DFT code, and keeps it with the hole. Of the charges that stayed at the defect, those given are up to three that HSE06 has lowest as the Fermi level crosses the gap of monolayer WS₂, with the one at its top, and the neutral one of a bare O vacancy. None under −4 was tried, and those over +4 only for some impurities and added protons. The defect's own images are removed by that model too, with static permittivities, and its cell is lined up with the clean stack at the far atoms. The PAW files are H, Hf_sv_GW, O, S_GW and W_sv_GW. VASP's warning from BRMIX comes once, as a charged cell's run starts from neutral atoms' densities, and is harmless there. Where mixing didn't settle, a run went on by direct minimisation, and any error from FEXCP is that first try's.", "known_errors": "Against measurements, this study's HSE06 values (r²SCAN's at metals) were off on average by 0.32 eV (28.4%) in 55 shifts of atoms at interfaces or defects (with the right sign in 50 of the 51 of 0.3 eV or more), 0.33 eV (12.1%) in 16 shifts between layers (with the right sign in 16 of the 16 of 0.3 eV or more) and 0.42 eV (42% of a typical shift of 1 eV) in 38 lines counted from another element's or from a metal's Fermi level. Our marks are 25% with nine right signs in ten for each of the first two groups, and 0.5 eV for the third. By those, the first misses. Without GeO₂'s values, whose miss led us to change Ge's PAW file, the first group was 0.29 eV (26.6%) off, and the first misses. 49 more measured values have no calculated one. A measured peak's assignment to a bonding is itself often inferred, and some were measured on another shell, as Ga's and Ge's 3d. Of the shifts in the first two groups, O's 12 were 0.50 eV (32.1%) off. As a test of the frozen core, HSE06's shifts between gas molecules were set against all-electron ΔSCF in PySCF: O 1s was, on average over 15 shifts, 0.02 eV (1%) off; Hf 4f was, on average over 3 shifts, 0.29 eV (21%) too large. In r²SCAN, a cell of twice the area moved six shifts in three clean stacks by up to 0.04 eV (4% of a shift of 1 eV), and a 4 × 4 mesh of k-points by up to 0.01. A shift between two layers includes this model's interface dipole. Its error can only be judged from the band offsets, which have the functional's own error too. Over this study's defects the size checks average 0.02, 0.03 and 0.07 eV at charges 0, ±1 and ±2 (about 9, 3 and 6% of the initial-state changes), though far-reaching forms have none. At ±3 and ±4, where few have one, the correction for the defect's images averages 0.4 eV (25%). No higher charge has one, so those are the least sure. ", "conventions": "A shift is positive where the binding energy is higher, and counts from a layer's mean line in the clean stack: O 1s and Hf 4f from that of the amorphous HfO₂. A mean line is that of the layer's regular inner atoms, with their mean initial state and the mean screening of up to three of them. A shift's initial-state part is that of the core's Kohn–Sham level in the ground state, and its final-state part is the rest, which comes from how the hole is screened. Each binding energy is calculated as a difference from the same line in a gas, and put on an absolute scale by the measured O 1s at 539.9 eV in H₂O (as given in Huang, J. Chem. Theory Comput., 20, 7990, 2024). A shift uses no measured value. The valence edge of monolayer WS₂ is the lone sheet's, at the layer's middle in the clean stack, in each functional's own bands, and a crystal's includes spin–orbit coupling. Its distance from this cell's last filled level is our DFT code's, with r²SCAN's for PBEsol. A measurement from the Fermi level is higher by that level's height over the edge. An IAO charge is an atom's charge in our DFT code's intrinsic atomic orbitals, in HSE06, without the hole. Atoms keep their numbers in the clean stack. A depth counts from the plane that divides two layers, which an interface's own atoms can lie on either side of. Interface 1 is monolayer WS₂ under amorphous HfO₂. Interface 2 is monolayer WS₂ over amorphous HfO₂. Added atoms follow the last. A change is an atom's binding energy with the defect, less its own in the clean stack. Places in Å count from the defect's centre, with z across the layers. A size check is what a cell of twice the area, relaxed again, would add to a line's initial-state part, going by the potential at that atom in our DFT code's HSE06. The values don't include it.", "mean_lines_of_the_clean_stack": [{"line": "Hf 4f", "layer": "amorphous HfO₂", "inner_atoms": 26, "of_which_a_hole_counts_in_the_mean": 3, "shift_eV": "the zero", "Hf 4f binding energy from the valence edge of monolayer WS₂, less that of gaseous HfF₄ from the vacuum, eV": {"HSE06": -10.35, "r²SCAN": -10.0, "PBEsol": -9.82}, "standard_deviation_of_their_initial_state_shifts_in_PBEsol_eV": 0.25, "slope_of_the_layer's_initial_state_shifts_along_z_in_PBEsol_eV_per_nm": 0.07, "part of the line that is screening by the other layers, in the continuum model, eV": 0.0}, {"line": "O 1s", "layer": "amorphous HfO₂", "inner_atoms": 63, "of_which_a_hole_counts_in_the_mean": 3, "shift_eV": "the zero", "O 1s binding energy from the valence edge of monolayer WS₂, eV": {"HSE06": 528.76, "r²SCAN": 529.04, "PBEsol": 529.35}, "standard_deviation_of_their_initial_state_shifts_in_PBEsol_eV": 0.26, "slope_of_the_layer's_initial_state_shifts_along_z_in_PBEsol_eV_per_nm": 0.07, "part of the line that is screening by the other layers, in the continuum model, eV": 0.0}], "the_same_atoms_in_the_clean_stack": [{"atom": "O137", "place": "1.2 Å into the amorphous HfO₂ from interface 1", "bonds_angstrom": {"H192": 0.96, "Hf70": 2.112, "Hf60": 2.182}, "bond_angles_degrees": [99, 115, 128], "iao_charge": -0.79, "O 1s shift, eV": {"HSE06": 1.09, "r²SCAN": 1.08, "PBEsol": 0.95}, "parts_of_PBEsol's_shift_eV": {"initial_state": 0.4, "final_state": 0.55}}, {"atom": "Hf70", "place": "1.4 Å into the amorphous HfO₂ from interface 1", "bonds_angstrom": {"O128": 1.929, "O127": 1.937, "O126": 1.971, "O137": 2.112, "O155": 2.427, "S30": 2.942}, "iao_charge": 1.48, "Hf 4f shift, eV": {"HSE06": -0.14, "r²SCAN": -0.15, "PBEsol": -0.15}, "parts_of_PBEsol's_shift_eV": {"initial_state": -0.13, "final_state": -0.02}}], "with_the_defect": [{"charge": "−1", "net_spin_moment_mu_B": 0, "Fermi levels at which our DFT code's HSE06 has it lowest of the charges that stayed at the defect, in eV over the valence edge of monolayer WS₂ where that layer comes nearest, in a gap of 2.07 eV": [0.0, 2.07], "place": "1.2 Å into the amorphous HfO₂ from interface 1", "atoms_with_a_hole": [{"atom": "O137", "which": "0.0 Å from the defect's centre", "place": "1.2 Å into the amorphous HfO₂ from interface 1", "bonds_angstrom": {"Hf70": 1.971, "Hf60": 1.983}, "bond_angles_degrees": [102], "iao_charge": -0.78, "O 1s shift, eV": {"HSE06": -1.61, "r²SCAN": -1.56, "PBEsol": -1.5}, "parts_of_PBEsol's_shift_eV": {"initial_state": -1.26, "final_state": -0.24}, "change_eV": {"HSE06": -2.7, "r²SCAN": -2.64, "PBEsol": -2.45}, "parts_of_PBEsol's_change_eV": {"initial_state": -1.66, "final_state": -0.79}, "size_check_eV": -0.01}, {"atom": "Hf70", "which": "2.0 Å from the defect's centre", "place": "1.4 Å into the amorphous HfO₂ from interface 1", "bonds_angstrom": {"O127": 1.94, "O137": 1.971, "O126": 1.98, "O128": 1.998, "O155": 2.56, "S30": 2.933}, "iao_charge": 1.44, "Hf 4f shift, eV": {"HSE06": -0.86, "r²SCAN": -0.84, "PBEsol": -0.78}, "parts_of_PBEsol's_shift_eV": {"initial_state": -0.77, "final_state": -0.01}, "change_eV": {"HSE06": -0.73, "r²SCAN": -0.69, "PBEsol": -0.64}, "parts_of_PBEsol's_change_eV": {"initial_state": -0.64, "final_state": 0.0}, "size_check_eV": -0.02}], "near_atoms_angstrom": {"O137": [0.0, 0.0, 0.0], "Hf70": [1.47, 1.31, 0.15], "Hf60": [-0.14, -0.68, 1.86], "O126": [1.31, 0.9, 2.08], "O157": [-1.78, 0.9, 1.85], "O170": [-1.75, -1.8, 1.1], "O127": [2.76, -0.11, -0.14], "S46": [-0.01, -1.15, -2.77], "O155": [-0.35, 3.06, 0.56], "O161": [1.45, -1.96, 1.99], "S30": [1.55, 1.6, -2.76], "S18": [-1.61, 1.61, -2.75], "H191": [-0.25, 3.62, -0.23], "Hf73": [-3.29, -0.54, 1.46], "Hf89": [3.39, -1.51, 1.02], "O172": [-0.39, 0.13, 3.88], "H193": [2.01, -3.35, -0.41]}, "PBEsol's initial-state changes of the near atoms' lines, with no hole, eV": {"O137 1s": -1.66, "Hf70 4f": -0.64, "Hf60 4f": -0.5, "O126 1s": -0.32, "O157 1s": -0.16, "O170 1s": -0.31, "O127 1s": -0.3, "S46 2p": -0.33, "O155 1s": -0.27, "O161 1s": -0.26, "S30 2p": -0.19, "S18 2p": -0.15, "Hf73 4f": -0.21, "Hf89 4f": -0.23, "O172 1s": -0.31}}], "agreement_of_the_functionals_on_the_changes": {"margin": 0.1, "all methods": {"on_each_atom's_sign": {"agree": 2, "disagree": 0}, "on_each_pair's_order": {"agree": 1, "disagree": 0}}, "r²SCAN against HSE06": {"on_each_atom's_sign": {"agree": 2, "disagree": 0}, "on_each_pair's_order": {"agree": 1, "disagree": 0}, "mean_difference": 0.05, "mean_absolute_difference_as_percent_of_the_mean_size": 2.9, "mean_absolute_difference_in_changes_between_atoms_as_percent_of_their_mean_size": 1.0}, "PBEsol against HSE06": {"on_each_atom's_sign": {"agree": 2, "disagree": 0}, "on_each_pair's_order": {"agree": 1, "disagree": 0}, "mean_difference": 0.17, "mean_absolute_difference_as_percent_of_the_mean_size": 9.9, "mean_absolute_difference_in_changes_between_atoms_as_percent_of_their_mean_size": 8.1}}, "median minutes for one hole on 32 CPUs, with each functional starting from the last one's orbitals": {"PBEsol": 4.2, "r²SCAN": 4.5, "HSE06": 25.1}, "run_times": ["single points of the ground state in VASP, in PBEsol, then r²SCAN, then HSE06, 2 runs (197 to 198 atoms): 2,594 to 3,486 s each on 32 vCPUs (AMD EPYC).", "single points with a core hole in VASP, in PBEsol, then r²SCAN, then HSE06, 10 runs (197 to 198 atoms): 1,378 to 3,169 s each on 32 vCPUs (AMD EPYC, Intel Xeon)."]}